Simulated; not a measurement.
{"title": "Bi (second layer) + Ge (top layer) → Bi (top layer) + Ge (second layer), on Ge(001)-2×1", "sort": "direct exchange between the top two layers", "process": "epitaxy on Ge from the vapour, or its doping, pretreatment or contamination", "equation": "Bi (second layer) + Ge (top layer) → Bi (top layer) + Ge (second layer)", "surface": "Ge(001)-2×1: rows of dimers, eight to a cell. It is clean.", "series": [{"series": "direct exchange between the top two layers, as the dopant changes (crystal: Ge; face: (001)-2×1; cover: none)", "what_changes": "the dopant", "here": "Bi"}, {"series": "direct exchange between the top two layers, as the crystal changes (dopant: Bi; face: (001)-2×1; cover: none)", "what_changes": "the crystal", "here": "Ge"}], "method": {"slab": "The slab has 7 atomic layers, and was built at the bulk's r²SCAN+rVV10 lattice constants. Its lowest two layers are held, as is the underside's ending of H. The top's reconstruction and cover were chosen, and weren't tested against others. For this record DFT relaxed all but the 64 held atoms of the slab's 144 (BiGe₁₁₁H₃₂), in a periodic cell of 16.00 by 16.00 Å at 90° (2.56 nm²) that is 22.5 Å high.", "dft": "Plane-wave PAW DFT in our DFT code, with a cutoff of 510 eV (around which the plane waves fade out), the single k-point (0.25, 0.25), Gaussian smearing of 0.02 eV and a dipole correction. Structures were converged on r²SCAN+rVV10's own forces, to 0.03 eV/Å unless a doubt says otherwise, by our optimiser, in which a learned potential only chooses the next point. Each energy is then a single point with a search for lower electronic states, magnetic ones included. The values in HSE06-D3(BJ), rev-vdW-DF2 and RPBE are such single points on r²SCAN+rVV10's structures, and not those methods' own minima or saddles. RPBE has no dispersion term, so can put a state that dispersion binds, as it does a large adsorbed molecule, far too high.", "search": "Paths were searched with the potential PET-MAD (PET-MAD-S 1.6, learned from r²SCAN without spin), with D3(BJ) added. It relaxed 32 chains of images to 2 given ends, and found 31 paths, repeats included. 3 of the lowest paths were then tried in DFT. The record gives one that runs downhill from the gas if there is one, and otherwise the lowest, preferring those without side reactions. Each saddle has a negative curvature in DFT, and was followed down on both sides. A lower path, or another reaction altogether, may exist.", "zero_point_terms": "They are harmonic, from the vibrations of 7 atoms at and around the reacting bonds, with all the others held. Each is for r²SCAN+rVV10's own states, and needn't suit a method whose value is between others.", "warnings": "The optimiser's points go through the program's interface for dynamics, which can warn of a trajectory's energy whenever the search jumps to an unrelated structure. A real change of electronic state at a given structure shows against its single point, and is then listed as a doubt."}, "known_errors": ["This sort of step hasn't been checked against measurements. Where 17 of our saddles' energies from the gas were set against experiments, mostly for small molecules on silicon and metals, r²SCAN+rVV10 was off by 0.38 eV on average (70% of their mean size), and too low in 16. On the same structures the error was 0.30 eV (55%) in rev-vdW-DF2, 0.28 eV (51%) in RPBE.", "In 94 random steps of this kind, a second search with two to four times the tries found a path more than 0.1 eV lower, or one with no barrier, in 6, where barriers averaged 1.0 eV. Six slower ones hadn't ended, and neither search can find a mechanism that wasn't among its routes.", "On our structures, mostly of non-metals, VASP's single points repeated 133 of r²SCAN+rVV10's barriers to 0.008 eV on average (1% of their mean size), and 159 reaction energies to 0.012 eV (1%). A finer k-mesh moved such values by under 0.01 eV on average (under 1%), and by 0.17 eV at most.", "Energies are electronic ones, extrapolated to no smearing, with no zero-point, thermal or entropy terms and no spin–orbit coupling. They hold for this slab and coverage, and the slab's size wasn't varied for this case."], "doubts": ["Some of these results are doubtful; see the notes after them."], "reacting_bonds": {"site_and_mechanism": "the two bonded atoms swap places directly, with no adatom or vacancy to help"}, "outcome": "5 saddles were found on the path.", "values": [{"quantity": "barrier", "definition": "The energy of saddle 2 less that of the surface before the step. It's the path's largest rise from a minimum to a later saddle.", "eV": {"r²SCAN+rVV10": 0.79, "HSE06-D3(BJ)": 0.96, "rev-vdW-DF2": 0.58, "RPBE": 0.61}, "agreement": "The slab's 3 methods with dispersion span 0.38 eV, or 48% of r²SCAN+rVV10's value.", "zero_point_term_to_add_eV": {"r²SCAN+rVV10": -0.02}}, {"quantity": "reverse barrier", "definition": "The energy of saddle 2 less that of the path's end. It's the largest such rise on the way back from the path's end.", "eV": {"r²SCAN+rVV10": 1.81, "HSE06-D3(BJ)": 1.91, "rev-vdW-DF2": 1.42, "RPBE": 1.5}, "agreement": "The slab's 3 methods with dispersion span 0.49 eV, or 27% of r²SCAN+rVV10's value.", "zero_point_term_to_add_eV": {"r²SCAN+rVV10": -0.03}}, {"quantity": "reaction energy", "definition": "The energy of the path's end less that of the surface before the step. It's negative where the step releases energy. The product is the minimum in which this path ends, and may not be the lowest.", "eV": {"r²SCAN+rVV10": -1.02, "HSE06-D3(BJ)": -0.96, "rev-vdW-DF2": -0.85, "RPBE": -0.89}, "agreement": "The slab's 3 methods with dispersion agree on the sign, and span 0.17 eV, or 17% of r²SCAN+rVV10's value. RPBE, without dispersion, has the same sign as r²SCAN+rVV10.", "zero_point_term_to_add_eV": {"r²SCAN+rVV10": 0.01}}], "rate_constants": {"about": "log₁₀ of rates in s⁻¹ over one saddle at one site, by harmonic transition-state theory. Each takes its method's energies, and r²SCAN+rVV10's quantum vibrations of the atoms that the zero-point terms cover, with those under 50 cm⁻¹ raised to that. The spread is that of the methods with dispersion. It isn't the whole error, since tunnelling, other paths, anharmonic motion and the other atoms' entropy are left out. None is given where a barrier is too low for the theory, or from a molecule that the method binds by under 3kT. They haven't been checked against measurements, and aren't rates of growth or etching.", "tables": [{"of": "From the surface before the step over saddle 2.", "rates": [{"celsius": 300, "log10_per_second": {"r²SCAN+rVV10": 6.1, "HSE06-D3(BJ)": 4.6, "rev-vdW-DF2": 8.0, "RPBE": 7.7}, "spread_in_decades": 3.4}, {"celsius": 400, "log10_per_second": {"r²SCAN+rVV10": 7.1, "HSE06-D3(BJ)": 5.8, "rev-vdW-DF2": 8.7, "RPBE": 8.5}, "spread_in_decades": 2.9}, {"celsius": 500, "log10_per_second": {"r²SCAN+rVV10": 7.9, "HSE06-D3(BJ)": 6.8, "rev-vdW-DF2": 9.3, "RPBE": 9.1}, "spread_in_decades": 2.5}]}, {"of": "Backwards from the path's end over saddle 2.", "rates": [{"celsius": 300, "log10_per_second": {"r²SCAN+rVV10": -2.5, "HSE06-D3(BJ)": -3.4, "rev-vdW-DF2": 0.9, "RPBE": 0.3}, "spread_in_decades": 4.3}, {"celsius": 400, "log10_per_second": {"r²SCAN+rVV10": -0.1, "HSE06-D3(BJ)": -0.9, "rev-vdW-DF2": 2.8, "RPBE": 2.2}, "spread_in_decades": 3.7}, {"celsius": 500, "log10_per_second": {"r²SCAN+rVV10": 1.6, "HSE06-D3(BJ)": 1.0, "rev-vdW-DF2": 4.2, "RPBE": 3.7}, "spread_in_decades": 3.2}]}]}, "notes": ["HSE06-D3(BJ)'s values are less sure, since the program warned of saddle 4 and saddle 5 (gap may close, dispersion reference change).", "rev-vdW-DF2's values are less sure, since the program warned of saddle 5 (unconfirmed state).", "RPBE's values are less sure, since the program warned of saddle 5 (unconfirmed state)."], "states": {"about": "All of these are r²SCAN+rVV10's, unless a key names another method. An atom's number is its place in the cell, and a bonded neighbour is any atom within about 1.3 times the sum of the covalent radii, which at a saddle can be a mere contact. Energies count from the surface before the step, with any arriving gas far away. An imaginary wavenumber is from DFT's curvature along a direction that the optimiser's model gave, so its size is a lower limit. Bader's charges are left out where their basins were doubtful, and on a slab with covalent bonds between like atoms, where their signs can mislead. Löwdin's are on another scale, and are too positive by the electrons that their orbitals miss, as their mean shows. Atoms' moments are Hirshfeld's. A slab's gap and edges are those of the whole thin slab at its k-points, surface states and underside included, so they aren't the material's own. Those points omit Γ, so they can overstate even the slab's gap, and serve only to compare states. The dipole is the whole cell's, and is positive where its positive end is on top.", "in_order": [{"state": "the surface before the step", "is": "a minimum", "energy_eV": 0.0, "bonded_neighbours_Å": {"Ge11": "Ge27 2.43, Ge12 2.49, Bi23 2.71", "Bi23": "Ge11 2.71, Ge39 2.74, Ge38 2.75, Ge7 2.81"}, "loewdin_charges_e": {"Ge11": 0.15, "Bi23": 0.31, "mean of all atoms": 0.03}, "moments_muB": {"cell": 1.0, "Ge8": 0.52}, "gap_eV": {"r²SCAN+rVV10": 0.35, "HSE06-D3(BJ)": 0.62}, "band_edges_from_the_vacuum_eV": {"r²SCAN+rVV10": {"highest_filled": -4.78, "lowest_empty": -4.43}, "HSE06-D3(BJ)": {"highest_filled": -4.8, "lowest_empty": -4.17}}, "dipole_e_Å": -0.16}, {"state": "the path's start", "is": "a minimum", "energy_eV": 0.0}, {"state": "saddle 1", "is": "a saddle", "energy_eV": 0.4, "imaginary_wavenumber_per_cm": 69, "bonded_neighbours_Å": {"Ge11": "Ge27 2.47, Ge12 2.53, Ge39 2.80, Bi23 2.67", "Bi23": "Ge11 2.67, Ge7 2.79, Ge38 2.79, Ge39 3.29"}, "loewdin_charges_e": {"Ge11": 0.07, "Bi23": 0.32, "mean of all atoms": 0.03}, "moments_muB": {"cell": 1.0, "Ge8": 0.15, "Bi23": 0.15}, "gap_eV": {"r²SCAN+rVV10": 0.25, "HSE06-D3(BJ)": 0.44}, "dipole_e_Å": -0.12, "other_bonds_since_the_reactants": "Ge11–Ge39 formed, and Bi23–Ge39 parted"}, {"state": "intermediate 1", "is": "a minimum", "energy_eV": 0.11, "other_bonds_since_the_reactants": "Ge7–Ge39 and Ge11–Ge39 formed, and Bi23–Ge39 parted"}, {"state": "saddle 2", "is": "a saddle", "energy_eV": 0.79, "imaginary_wavenumber_per_cm": 72, "bonded_neighbours_Å": {"Ge11": "Ge39 2.55, Ge27 2.58, Ge38 2.79, Ge12 2.86, Bi23 2.71", "Bi23": "Ge7 2.67, Ge11 2.71, Ge38 3.23"}, "loewdin_charges_e": {"Ge11": -0.01, "Bi23": 0.23, "mean of all atoms": 0.03}, "moments_muB": {"cell": 1.0, "Bi23": 0.43, "Ge7": 0.15}, "gap_eV": {"r²SCAN+rVV10": 0.42, "HSE06-D3(BJ)": 0.61}, "dipole_e_Å": 0.0, "other_bonds_since_the_reactants": "Ge11–Ge38 and Ge11–Ge39 formed, and Bi23–Ge39 parted"}, {"state": "intermediate 2", "is": "a minimum", "energy_eV": 0.62, "other_bonds_since_the_reactants": "Ge11–Ge38 and Ge11–Ge39 formed, and Ge11–Ge12, Bi23–Ge38 and Bi23–Ge39 parted"}, {"state": "saddle 3", "is": "a saddle", "energy_eV": 0.65, "imaginary_wavenumber_per_cm": 49, "bonded_neighbours_Å": {"Ge11": "Ge38 2.53, Ge39 2.54, Ge27 2.64, Bi23 2.71", "Bi23": "Ge7 2.69, Ge11 2.71"}, "loewdin_charges_e": {"Ge11": -0.01, "Bi23": 0.19, "mean of all atoms": 0.03}, "moments_muB": {"cell": 1.0, "Bi23": 0.58}, "gap_eV": {"r²SCAN+rVV10": 0.47, "HSE06-D3(BJ)": 0.75}, "dipole_e_Å": 0.05, "other_bonds_since_the_reactants": "Ge11–Ge38 and Ge11–Ge39 formed, and Ge11–Ge12, Bi23–Ge38 and Bi23–Ge39 parted"}, {"state": "intermediate 3", "is": "a minimum", "energy_eV": 0.4, "other_bonds_since_the_reactants": "Ge11–Ge38, Ge11–Ge39 and Ge12–Bi23 formed, and Ge11–Ge12, Bi23–Ge38 and Bi23–Ge39 parted"}, {"state": "saddle 4", "is": "a saddle", "energy_eV": 0.44, "imaginary_wavenumber_per_cm": 46, "bonded_neighbours_Å": {"Ge11": "Ge38 2.54, Ge39 2.55, Ge27 2.62, Bi23 2.70", "Bi23": "Ge11 2.70, Ge7 2.77, Ge12 3.00"}, "loewdin_charges_e": {"Ge11": 0.0, "Bi23": 0.23, "mean of all atoms": 0.03}, "moments_muB": {"cell": 1.0, "Ge12": 0.27}, "gap_eV": {"r²SCAN+rVV10": 0.25, "HSE06-D3(BJ)": 0.46}, "dipole_e_Å": 0.02, "other_bonds_since_the_reactants": "Ge11–Ge38, Ge11–Ge39 and Ge12–Bi23 formed, and Ge11–Ge12, Bi23–Ge38 and Bi23–Ge39 parted"}, {"state": "intermediate 4", "is": "a minimum", "energy_eV": 0.41, "other_bonds_since_the_reactants": "Ge11–Ge38, Ge11–Ge39 and Ge12–Bi23 formed, and Ge11–Ge12, Bi23–Ge38 and Bi23–Ge39 parted"}, {"state": "saddle 5", "is": "a saddle", "energy_eV": 0.59, "imaginary_wavenumber_per_cm": 59, "bonded_neighbours_Å": {"Ge11": "Ge39 2.46, Ge38 2.50, Ge7 2.90, Ge27 2.96, Bi23 2.71", "Bi23": "Ge11 2.71, Ge7 2.90, Ge12 2.91"}, "loewdin_charges_e": {"Ge11": -0.02, "Bi23": 0.29, "mean of all atoms": 0.03}, "moments_muB": {"cell": 1.0, "Ge7": 0.14, "Bi23": 0.11}, "gap_eV": {"r²SCAN+rVV10": 0.24, "HSE06-D3(BJ)": 0.43}, "dipole_e_Å": -0.02, "other_bonds_since_the_reactants": "Ge7–Ge11, Ge11–Ge38, Ge11–Ge39 and Ge12–Bi23 formed, and Ge11–Ge12, Bi23–Ge38 and Bi23–Ge39 parted"}, {"state": "the path's end", "is": "a minimum", "energy_eV": -1.02, "bonded_neighbours_Å": {"Ge11": "Ge39 2.44, Ge38 2.48, Ge7 2.52, Bi23 2.75", "Bi23": "Ge11 2.75, Ge27 2.75, Ge12 2.81"}, "loewdin_charges_e": {"Ge11": -0.02, "Bi23": 0.21, "mean of all atoms": 0.03}, "moments_muB": {"cell": 1.0, "Ge12": 0.51}, "gap_eV": {"r²SCAN+rVV10": 0.67, "HSE06-D3(BJ)": 0.98}, "dipole_e_Å": -0.06, "other_bonds_since_the_reactants": "Ge7–Ge11, Ge11–Ge38, Ge11–Ge39, Ge12–Bi23 and Bi23–Ge27 formed, and Ge7–Bi23, Ge11–Ge12, Ge11–Ge27, Bi23–Ge38 and Bi23–Ge39 parted"}]}, "structures": {"about": "Positions in Å of the reacting groups and the atoms that hold them, with the vacuum along +z. The slab is periodic in its plane, so two bonded atoms may be printed a cell apart. The minima and saddles are r²SCAN+rVV10's.", "the path's start": "Ge7 8.81 3.74 16.01; Ge11 9.15 8.21 15.00; Ge12 11.52 8.02 15.73; Bi23 8.03 5.84 14.32; Ge27 8.10 10.23 14.13; Ge38 5.82 6.01 12.68; Ge39 10.10 5.98 12.53", "saddle 1": "Ge7 8.88 3.51 16.01; Ge11 9.13 7.84 14.81; Ge12 11.46 8.00 15.78; Bi23 7.53 5.70 14.93; Ge27 8.16 9.98 14.04; Ge38 5.89 5.97 12.70; Ge39 9.95 6.15 12.74", "saddle 2": "Ge7 9.01 3.91 15.10; Ge11 8.28 7.23 14.18; Ge12 10.88 7.84 15.21; Bi23 7.06 5.55 15.92; Ge27 8.04 9.80 13.98; Ge38 6.08 6.09 12.89; Ge39 10.01 6.14 12.67", "saddle 3": "Ge7 9.14 3.98 15.23; Ge11 8.03 7.04 14.03; Ge12 11.00 7.81 15.43; Bi23 8.20 6.11 16.57; Ge27 8.03 9.68 13.98; Ge38 6.01 6.14 12.79; Ge39 9.99 6.14 12.68", "saddle 4": "Ge7 9.18 4.13 15.19; Ge11 8.07 7.09 14.01; Ge12 11.50 7.68 15.77; Bi23 8.84 6.53 16.53; Ge27 8.03 9.70 13.95; Ge38 6.04 6.13 12.83; Ge39 9.99 6.13 12.63", "saddle 5": "Ge7 8.84 4.33 15.42; Ge11 8.13 6.70 13.91; Ge12 11.76 7.77 15.84; Bi23 9.01 7.03 16.44; Ge27 8.09 9.65 14.08; Ge38 5.98 6.06 12.79; Ge39 10.06 6.12 12.50", "the path's end": "Ge7 8.57 4.00 15.71; Ge11 8.10 5.89 14.12; Ge12 11.25 8.00 15.41; Bi23 8.47 8.00 15.84; Ge27 8.10 10.11 14.12; Ge38 6.01 5.99 12.80; Ge39 9.96 6.02 12.54"}, "notes_on_the_results": {"doubts": ["The program warned of the electronic state or energy of saddle 5 (unconfirmed state)."]}, "run_times": ["a run of our DFT code that needed more memory, 10 runs (144 atoms): 479 to 3,074 s each on 16 vCPUs (AMD EPYC, Intel Xeon).", "r²SCAN+rVV10 relaxation in our DFT code, with the learned potential PET-MAD choosing the steps, 4 runs (144 atoms): 566 to 1,436 s each on 32 vCPUs (AMD EPYC, Intel Xeon).", "r²SCAN+rVV10 single point in our DFT code, with a search for lower electronic states, 16 runs (144 atoms): 331 to 1,737 s each on 16 vCPUs (AMD EPYC, Intel Xeon).", "search for the step's paths with the learned potential PET-MAD and D3(BJ) (144 atoms): 4,443 s on 16 vCPUs (Intel Xeon).", "r²SCAN+rVV10 relaxation in our DFT code, with the learned potential PET-MAD choosing the steps (144 atoms): 380 s on 16 vCPUs (AMD EPYC).", "r²SCAN+rVV10 search for saddles and their ends in our DFT code, with the learned potential PET-MAD choosing the steps (144 atoms): 14,725 s on 32 vCPUs (AMD EPYC).", "rev-vdW-DF2 single point in our DFT code, with a search for lower electronic states (144 atoms): 291 s on 16 vCPUs (Intel Xeon).", "RPBE single point in our DFT code, with a search for lower electronic states (144 atoms): 164 s on 16 vCPUs (AMD EPYC).", "HSE06-D3(BJ) single point in our DFT code, with a search for lower electronic states (144 atoms): 35 s on one H100.", "rev-vdW-DF2 single points on 6 structures in our DFT code, with a search for lower electronic states (144 atoms): 1,948 s on 16 vCPUs (AMD EPYC).", "RPBE single points on 6 structures in our DFT code, with a search for lower electronic states (144 atoms): 3,864 s on 16 vCPUs (Intel Xeon).", "HSE06-D3(BJ) single points on 6 structures in our DFT code, with a search for lower electronic states (144 atoms): 236 s on one H100.", "r²SCAN+rVV10 force constants by finite differences in our DFT code, 5 runs (144 atoms): 1,198 to 1,707 s each on 32 vCPUs (AMD EPYC, Intel Xeon).", "r²SCAN+rVV10 force constants by finite differences in our DFT code, 2 runs (144 atoms): 2,806 to 2,852 s each on 16 vCPUs (AMD EPYC)."]}